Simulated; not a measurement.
{"formula": "CaYRhAg", "space_group": "P4mm", "property": "optical response and colour of a metal", "method": {"name": "r²SCAN", "program": "dft", "known_error": "In our tests on 21 metals, its reflectance near 633 nm missed the measured one by 4 percentage points in the median, but by 19 to 28 in copper, TiN and AuAl₂, and in an earlier test by 38 in VN."}, "notes": ["The spectrum is that of independent particles, without local fields or spin–orbit coupling. The free electrons' damping isn't calculated, but taken as 0.1 eV. The transitions between bands are smeared by 0.1 eV, and their lifetimes, which would smooth peaks and dips, are left out.", "A reflectance is a flat surface's at normal incidence, and the colour is that of its mirror reflection in daylight. They and ε are means over polarisations. The film is free-standing and has that mean ε, and the sunlight is AM1.5G. The sphere is far smaller than the wavelength, and a value for a range is a mean over photon energy.", "r²SCAN puts the filled d bands of Ag too high, so any transitions from them begin too low, in a true metal by some tenths of an eV.", "The lowest plasmon is taken as the first energy at which ε₁ rises through zero with an ε₂ under 2, or under 5 if that zero is sharp. The strongest peak of energy loss can lie far higher. Over 8 eV ε₁ often grazes zero, so the plasmon can be many eV wide, and another zero could have counted. Its energy hasn't been tested against measurement."], "values": {"unscreened_plasma_energy_of_free_electrons_eV": 4.91, "least_unscreened_plasma_energy_over_polarisations_eV": 4.65, "polarisation_of_plasmon_and_onset": "along c", "lowest_plasmon_eV": 10.96, "interband_onset_eV": null, "reflectance_percent": {"450 nm": 43, "550 nm": 53, "633 nm": 62, "650 nm": 62}, "permittivity_at_633_nm": {"ε1": -7.4, "ε2": 11}, "interband_ε2": {"0.5 eV": 54, "0.75 eV": 32, "1 eV": 25, "1.25 eV": 19, "1.5 eV": 15, "2 eV": 9.7, "3 eV": 6.7, "5 eV": 7.3}, "plasmonic_quality_−ε1/ε2_at_633_nm": 0.7, "colour_CIELAB": {"L*": 79, "a*": 3, "b*": 12, "C*": 12}, "sunlight_absorbed_by_an_opaque_piece_percent": 37, "daylight_through_a_10_nm_film_percent": 44, "width_of_hyperbolic_range_eV": 0.0, "absorption_of_a_small_sphere_in_water_um2_per_um3": {"400 to 700 nm": 31, "700 to 1350 nm": 6.4}, "mean_interband_ε2_from_800_to_2500_nm": 27}, "structure": {"cell": {"a": 3.482, "c": 7.322}, "sites": [["Ca", "1a", 0, 0, 0], ["Y", "1a", 0, 0, 0.457], ["Rh", "1b", 0.5, 0.5, 0.2554], ["Ag", "1b", 0.5, 0.5, 0.7206]], "relaxed_in": "r²SCAN", "starting_structure": "a calculated one from the Alexandria database"}, "ground_state": {"method": "r²SCAN", "program": "dft", "energy_above_hull_meV_per_atom": 94, "magnetic_order": "none"}, "notes_on_the_results": {"notes": ["The free electrons' plasma energy is 4.91 eV (4.6 across c and 5.4 along c). The plasmon is given for light polarised along c, where the crystal conducts best. That polarisation's ε₁ first rises through zero at 3.42 eV, but with an ε₂ of 4.5 that is too damped to count as a plasmon. With such a loss a zero counts only if its width is under a fifth of its energy, and this one's width is 1.93 eV. The lowest zero that is sharp, or has little loss, is the plasmon at 10.96 eV.", "Up to 8 eV, the mean ε₂ of the transitions between bands has a local peak of 8.3 at 5.2 eV. For light polarised along c, the ε₂ of the transitions between bands is already over 1 at 0.3 eV, the lowest energy that is looked at, so no onset is given. A clear window, in which it stays under 1 just above the plasmon, is looked for only where the plasmon lies under 5 eV.", "At 633 nm, depending on the polarisation, it reflects 59% across c and 66% along c, a contrast of 7 points.", "Between 0.5 and 5 eV, a small sphere of it in water absorbs with its most prominent peak at 3.54 eV, where its cross-section for each volume is 54 μm² per μm³ and ε is −1.0 + 5.4i for the polarisation that absorbs most. The sphere's plasmon needs ε₁ near −3.5 and a small ε₂.", "From 3.43 eV to 3.66 eV, ε₁ is negative for one polarisation and positive for another, and that is the widest of several such stretches. But to count as hyperbolic it has to be larger in size than ε₂ in both, and no such range is 0.05 eV wide. Within that stretch it comes nearest at 3.59 eV, where ε is −0.65 + 5.1i across c and 0.61 + 4.5i along c."]}, "run_times": {"this_property": ["r²SCAN single point with independent-particle optics (4 atoms, 648 k-points, 324-point k-mesh for the optics, 71 bands, k·p interpolation between the k-points): 62 s on 4 vCPUs (Intel Xeon)."]}}